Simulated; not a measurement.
{"subject": "A step of wet etching: the Si–O bond of Si(CH₃)(OH)₂–OSiH₃, attacked in water by F⁻, with 2 further water molecules", "context": "The cluster is a free molecule that stands for one site of a low-k organosilicate, with no lattice to hold it. The etchant is met in ammonium fluoride and buffered HF. Clusters and etchants are crossed systematically, so this needn't be a workable etch, and one step's rate isn't a film's etch rate.", "cluster_smiles": "C[Si:1](O)(O)[O:2][SiH3]", "etchant_smiles": "[F-:3]", "numbered_atoms": "1 is the centre, 2 leaves it, and 3 or an atom like it attacks. Protons on N, O, S and halogens are free to move, so the names are of the starting forms.", "total_charge": -1, "method": {"search": "A learned potential (OrbMol-v2), with a correction for the solvent that we fitted to DFT, searched at random for the complexes, intermediates and saddles, with protons passing directly or by way of the other molecules. It kept only paths on which the named etchant breaks the named bond, though a water may bind the centre too, and which leave the cluster's other bonds whole. So an attack by another of the molecules, on another bond or on a capping group may be faster. Most of that search ran on a quicker network that we taught to copy the potential, which then refined the lowest. All structures are closed shells, so no path by way of radicals, or of the solid's own electrons and holes, was searched.", "structures_and_vibrations": "B3LYP-D4 in PySCF, in a C-PCM continuum of water with SMD's radii (but at least 2 Å for metals), then converged the lowest candidates, followed each saddle downhill to both its ends by relaxations in short steps, and gave the vibrations, by differences of its forces. Its basis is def2-SVP on H to F, and def2-TZVP on heavier atoms without the main groups' f functions, with diffuse functions on N, chalcogens and halogens. Every structure, vibration and energy here is from DFT or beyond. ", "energies": "Final energies are single points by PySCF, in the def2-TZVPD basis with density fitting, in SMD's continuum of water at 25 °C, with SMD18's radii for Br and I and at least 2 Å for each metal. Elements past Kr have def2's scalar-relativistic core potentials, and there is no other relativity, no spin–orbit coupling and no counterpoise correction. The second continuum is C-PCM, with 1.2 times the van der Waals radii (1.32 Å for H, and at least 2.4 Å for metals) and no surface tensions. The values in a vacuum are on the same structures. There most ions with two or more negative charges don't bind their last electrons, which only the basis holds in. CCSD(T) is a composite estimate of its basis limit in a vacuum, with ωB97M-V's solvation energy added: Hartree–Fock in quadruple zeta, MP2's correlation extrapolated from triple and quadruple zeta (both by PySCF), and Psi4's DLPNO-CCSD(T) less its local MP2 in triple zeta, with its normal cut-offs, but for a tight one on pairs and looser ones on triples. The bases are jun-cc-pV(n+d)Z for H, B to F and Al to Cl, cc-pwCVnZ for the d block, and aug-cc-pwCVnZ less its highest diffuse shell for the heavier p block, with core potentials from Cu on. The d block's outer cores and the heavier p block's d shells are correlated, and other cores are frozen. On 14 small reactions of ours, the local approximation was 0.014 eV (0.6% of their mean size) from canonical CCSD(T) on average, and at most 0.04 eV (3%), and bound every complex a little too weakly.", "charges_and_bond_orders": "Charges, Wiberg's bond orders (both in intrinsic atomic orbitals) and frontier levels are ωB97M-V's in SMD. Atoms are numbered by their lines in that point's own structure, and angles are in degrees.", "free_energies": "A free energy adds to each method's energy the zero-point and thermal terms of a rigid rotor and harmonic oscillator, with Grimme's free-rotor entropy for soft modes, at 1 mol/L. Each state is the lowest arrangement that was found for it, with no symmetry number or entropy of conformers, so values are for one bond. Changes of conformer and of hydrogen bonds, the moves of protons away from an intermediate's centre or within the reactants' and products' complexes, and a metal's uptake of water are all taken to be fast.", "barriers_and_rates": "The barrier is the largest rise in free energy along the path, from the separate reactants, their complex, or any intermediate that is reached before that rise's top. B3LYP-D4, with estimated thermal terms, judges which minima off the path are so reached. But where such a minimum seemed deep enough to raise the barrier, and its way in lay within about 30 kJ/mol of that top, ωB97M-V at 25 °C settles it for all methods. Every method's barrier is along the path that is lowest by ωB97M-V, which needn't be its own lowest. Rates are Eyring's, with no tunnelling or recrossing. The continuum is that of pure water at 25 °C at every temperature, which is a rough stand-in for a hot or concentrated bath, and its own entropy is counted in the energy. Bringing molecules together costs a gas's entropy here, so a barrier from the separate reactants probably grows too fast with temperature, by roughly 15 kJ/mol in 100 K, and these rates give no reliable activation energy."}, "known_errors": "These calculations missed their check against measurements, in every method. On 31 measured rates of molecules in water, ωB97M-V's barriers are 13 kJ/mol (17%) off on average, which is over a hundredfold in rate. It orders 49 of 53 clearly different pairs of molecules' rates rightly, but its differences are about as far off as the measured ones are large. Against 19 etch rates of Si, Ge and their compounds, each taken as one site's barrier, it's 27 kJ/mol (30%) off, and orders only 16 of 21 clear pairs rightly, so it doesn't predict selectivities. Its 22 activation energies are 30 kJ/mol (51%) too low on average. No molecule tested an oxidation, fluoride's attack on Si, or any bond of Si or Ge but Si–O, and nothing tested HfO₂, ZrO₂, a low-k film or any III–V compound but AlN. For Si–O bonds, ωB97M-V's barriers are 13 kJ/mol (19%) too high on average for four methylsiloxanes with H₃O⁺ and OH⁻, but 30 (30%) too low against six etch rates of silica. In our own tests, three new searches in place of the one, with an earlier and less thorough way of following them up, moved 102 barriers by 4 kJ/mol (6%) on average, 13 of them by over 10, and by at most 26. Converging and vibrating the structures again in a triple-zeta basis on every atom moved 21 smaller cases' barriers by 1.2 kJ/mol (1.4%) on average, and by at most 4. The forces leave out the grid's response. Adding it, on a finer grid, moved 34 structures' free energies by 0.3 kJ/mol on average (0.4% of a typical barrier), and by at most 3.", "separate_reactants": {"about": "The zero of every level is the cluster alone at 1 mol/L, and the etchant together with its waters at 1 mol/L, each in the continuum.", "cluster": {"centre": "Si2", "centre's_charge": 1.86, "centre's_neighbours": [{"atoms": "Si2–O5", "group": "O(Si), which leaves", "length_ang": 1.635, "bond_order": 0.72, "charge": -1.02, "hydrogen_bonds_accepted": 0}, {"atoms": "Si2–C1", "group": "CH₃", "length_ang": 1.839, "bond_order": 0.8, "charge": -0.94, "angle_from_the_leaving_atom": 112}, {"atoms": "Si2–O3", "group": "OH", "length_ang": 1.648, "bond_order": 0.75, "charge": -0.91, "hydrogen_bonds_accepted": 0, "angle_from_the_leaving_atom": 110}, {"atoms": "Si2–O4", "group": "OH", "length_ang": 1.653, "bond_order": 0.74, "charge": -0.92, "hydrogen_bonds_accepted": 0, "angle_from_the_leaving_atom": 104}], "highest_filled_eV": -10.98, "lowest_empty_eV": 0.73}, "etchant_with_its_waters": {"molecules": "F⁻ + 2 H₂O", "highest_filled_eV": -10.877, "imaginary_modes_counted_as_real_per_cm": ["32i"]}}, "mechanism": "associative: the centre takes a new group, and the bond breaks afterwards", "lowest_path_found": [{"point": "the reactants' complex", "molecules": "Si₂CH₈O₃ + F⁻ + 2 H₂O", "free_energy_at_25_C_kJ_per_mol": {"ωB97M-V": 4.5, "PBE0-D3(BJ)": 1.6, "r²SCAN-D4": -3.7, "LC-ωPBE-D3(BJ)": 8.5, "CCSD(T)": 6.1, "ωB97M-V in C-PCM": 2.3}, "energy_without_thermal_terms_by_ωB97M-V_kJ_per_mol": -60.2, "centre": "Si2", "centre's_charge": 1.82, "centre's_neighbours": [{"atoms": "Si2–O5", "group": "O(Si), which leaves", "length_ang": 1.667, "bond_order": 0.66, "charge": -1.02, "hydrogen_bonds_accepted": 1}, {"atoms": "Si2–C1", "group": "CH₃", "length_ang": 1.842, "bond_order": 0.81, "charge": -0.93, "angle_from_the_leaving_atom": 110}, {"atoms": "Si2–O3", "group": "OH", "length_ang": 1.634, "bond_order": 0.8, "charge": -0.95, "hydrogen_bonds_accepted": 0, "angle_from_the_leaving_atom": 107}, {"atoms": "Si2–O4", "group": "OH", "length_ang": 1.644, "bond_order": 0.77, "charge": -0.94, "hydrogen_bonds_accepted": 0, "angle_from_the_leaving_atom": 108}]}, {"point": "saddle 1", "what": "Between the two ends of its descents, Si2–F7 forms.", "unstable_mode_per_cm": "145i", "that_mode_mostly_changes": ["Si2–F7"], "free_energy_at_25_C_kJ_per_mol": {"ωB97M-V": 39.5, "PBE0-D3(BJ)": 47.2, "r²SCAN-D4": 38.0, "LC-ωPBE-D3(BJ)": 50.0, "CCSD(T)": 43.2, "ωB97M-V in C-PCM": 38.6}, "energy_without_thermal_terms_by_ωB97M-V_kJ_per_mol": -26.6, "centre": "Si2", "centre's_charge": 1.81, "centre's_neighbours": [{"atoms": "Si2–O5", "group": "O(Si), which leaves", "length_ang": 1.691, "bond_order": 0.63, "charge": -1.04, "hydrogen_bonds_accepted": 0}, {"atoms": "Si2–C1", "group": "CH₃", "length_ang": 1.86, "bond_order": 0.78, "charge": -0.93, "angle_from_the_leaving_atom": 101}, {"atoms": "Si2–O3", "group": "OH", "length_ang": 1.667, "bond_order": 0.73, "charge": -0.92, "hydrogen_bonds_accepted": 0, "angle_from_the_leaving_atom": 98}, {"atoms": "Si2–O4", "group": "OH", "length_ang": 1.678, "bond_order": 0.7, "charge": -0.9, "hydrogen_bonds_accepted": 1, "angle_from_the_leaving_atom": 96}, {"atoms": "Si2–F7", "group": "F", "length_ang": 2.206, "bond_order": 0.21, "charge": -0.71, "hydrogen_bonds_accepted": 1, "angle_from_the_leaving_atom": 174}]}, {"point": "intermediate 1", "what": "an adduct", "molecules": "Si₂CH₈O₃F⁻ + 2 H₂O", "free_energy_at_25_C_kJ_per_mol": {"ωB97M-V": 25.1, "PBE0-D3(BJ)": 32.3, "r²SCAN-D4": 23.7, "LC-ωPBE-D3(BJ)": 34.9, "CCSD(T)": 25.1, "ωB97M-V in C-PCM": 22.6}, "energy_without_thermal_terms_by_ωB97M-V_kJ_per_mol": -42.4, "centre": "Si2", "centre's_charge": 1.81, "centre's_neighbours": [{"atoms": "Si2–O5", "group": "O(Si), which leaves", "length_ang": 1.781, "bond_order": 0.51, "charge": -1.02, "hydrogen_bonds_accepted": 1}, {"atoms": "Si2–C1", "group": "CH₃", "length_ang": 1.876, "bond_order": 0.75, "charge": -0.93, "angle_from_the_leaving_atom": 95}, {"atoms": "Si2–O3", "group": "OH", "length_ang": 1.692, "bond_order": 0.69, "charge": -0.91, "hydrogen_bonds_accepted": 0, "angle_from_the_leaving_atom": 90}, {"atoms": "Si2–O4", "group": "OH", "length_ang": 1.705, "bond_order": 0.66, "charge": -0.89, "hydrogen_bonds_accepted": 1, "angle_from_the_leaving_atom": 89}, {"atoms": "Si2–F7", "group": "F", "length_ang": 1.794, "bond_order": 0.44, "charge": -0.69, "hydrogen_bonds_accepted": 0, "angle_from_the_leaving_atom": 175}], "imaginary_modes_counted_as_real_per_cm": ["14i"]}, {"point": "saddle 2", "what": "Between the two ends of its descents, Si2–O5 breaks.", "unstable_mode_per_cm": "168i", "that_mode_mostly_changes": ["Si2–O5"], "free_energy_at_25_C_kJ_per_mol": {"ωB97M-V": 47.7, "PBE0-D3(BJ)": 52.1, "r²SCAN-D4": 41.7, "LC-ωPBE-D3(BJ)": 57.7, "CCSD(T)": 48.5, "ωB97M-V in C-PCM": 47.8}, "energy_without_thermal_terms_by_ωB97M-V_kJ_per_mol": -17.9, "centre": "Si2", "centre's_charge": 1.84, "centre's_neighbours": [{"atoms": "Si2–O5", "group": "O(Si), which leaves", "length_ang": 2.293, "bond_order": 0.22, "charge": -1.03, "hydrogen_bonds_accepted": 2}, {"atoms": "Si2–C1", "group": "CH₃", "length_ang": 1.859, "bond_order": 0.78, "charge": -0.94, "angle_from_the_leaving_atom": 86}, {"atoms": "Si2–O3", "group": "OH", "length_ang": 1.652, "bond_order": 0.75, "charge": -0.93, "hydrogen_bonds_accepted": 0, "angle_from_the_leaving_atom": 85}, {"atoms": "Si2–O4", "group": "OH", "length_ang": 1.664, "bond_order": 0.73, "charge": -0.91, "hydrogen_bonds_accepted": 0, "angle_from_the_leaving_atom": 81}, {"atoms": "Si2–F7", "group": "F", "length_ang": 1.675, "bond_order": 0.53, "charge": -0.64, "hydrogen_bonds_accepted": 0, "angle_from_the_leaving_atom": 174}]}, {"point": "the products' complex", "molecules": "SiCH₅O₂F + SiH₃O⁻ + 2 H₂O", "free_energy_at_25_C_kJ_per_mol": {"ωB97M-V": 18.1, "PBE0-D3(BJ)": 11.9, "r²SCAN-D4": 4.5, "LC-ωPBE-D3(BJ)": 24.7, "CCSD(T)": 16.4, "ωB97M-V in C-PCM": 13.8}, "energy_without_thermal_terms_by_ωB97M-V_kJ_per_mol": -37.8, "centre": "Si2", "centre's_charge": 1.88, "centre's_neighbours": [{"atoms": "Si2–O5", "group": "O(Si), which leaves", "length_ang": 3.596, "bond_order": 0, "charge": -1.03, "hydrogen_bonds_accepted": 3}, {"atoms": "Si2–C1", "group": "CH₃", "length_ang": 1.838, "bond_order": 0.81, "charge": -0.94}, {"atoms": "Si2–O3", "group": "OH", "length_ang": 1.634, "bond_order": 0.79, "charge": -0.95, "hydrogen_bonds_accepted": 0}, {"atoms": "Si2–O4", "group": "OH", "length_ang": 1.623, "bond_order": 0.82, "charge": -0.96, "hydrogen_bonds_accepted": 0}, {"atoms": "Si2–F7", "group": "F", "length_ang": 1.639, "bond_order": 0.58, "charge": -0.61, "hydrogen_bonds_accepted": 0}], "imaginary_modes_counted_as_real_per_cm": ["35i"]}], "barrier": {"at_25_C_kJ_per_mol": {"ωB97M-V": 47.7, "PBE0-D3(BJ)": 52.1, "r²SCAN-D4": 45.4, "LC-ωPBE-D3(BJ)": 57.7, "CCSD(T)": 48.5, "ωB97M-V in C-PCM": 47.8}, "range_over_the_methods_kJ_per_mol": 12.3, "that_range_as_percent_of_ωB97M-V's_barrier": 26, "by_ωB97M-V_it_runs": "from the separate reactants to saddle 2", "its_parts_by_ωB97M-V_kJ_per_mol": {"energy_in_a_vacuum": -108.1, "the_continuum": 90.1, "zero_point_energy": 12.1, "thermal_enthalpy": -2.6, "minus_T_times_entropy": 56.1}, "the_same_rise_by_the_structures'_B3LYP-D4_kJ_per_mol": 65.7}, "rates": [{"celsius": 25, "barrier_by_ωB97M-V_kJ_per_mol": 47.7, "log10_of_the_rate_per_second_with_1_mol_per_L_of_etchant": {"ωB97M-V": 4.4, "PBE0-D3(BJ)": 3.7, "r²SCAN-D4": 4.8, "LC-ωPBE-D3(BJ)": 2.7, "CCSD(T)": 4.3, "ωB97M-V in C-PCM": 4.4}, "log10_of_the_dilute_rate_constant_from_the_separate_reactants_by_ωB97M-V_L_per_mol_s": 4.4}, {"celsius": 80, "barrier_by_ωB97M-V_kJ_per_mol": 57.9, "log10_of_the_rate_per_second_with_1_mol_per_L_of_etchant": {"ωB97M-V": 4.3, "PBE0-D3(BJ)": 3.7, "r²SCAN-D4": 5.2, "LC-ωPBE-D3(BJ)": 2.8, "CCSD(T)": 4.2, "ωB97M-V in C-PCM": 4.3}}], "net_reaction": {"about": "That bond's reaction with the neutral reagent, between separate molecules in the continuum with no explicit water, each at 1 mol/L but for water, which is pure. Against eight measured equilibria, ωB97M-V's net reactions are 28 kJ/mol (109%) too favourable for the four in which HF replaces a borate's OH, and 6 (47%) off on average for the rest. Against the NBS tables (Wagman et al., J. Phys. Chem. Ref. Data 11, Suppl. 2, 1982), ωB97M-V in SMD hydrates a lone HF 14 kJ/mol (43%) too weakly, and a water 4 kJ/mol (16%) too strongly, which by itself makes the side with HF too high.", "smiles": "C[Si](O)(O)O[SiH3] + F >> C[Si](O)(O)F + O[SiH3]", "free_energy_at_25_C_kJ_per_mol": {"ωB97M-V": -34.7, "PBE0-D3(BJ)": -32.7, "r²SCAN-D4": -36.9, "LC-ωPBE-D3(BJ)": -32.0, "CCSD(T)": -32.4, "ωB97M-V in C-PCM": -31.3}, "energy_without_thermal_terms_by_ωB97M-V_kJ_per_mol": -27.6}, "starts_in_the_search": 10400, "series": ["Si–OSiH₃, with OH or CH₃ on the centre, in which what changes is the number of CH₃ groups on the centre", "Si(OH)₂R–OSiH₃, in which what changes is the group R on the centre", "Si(CH₃)(OH)₂–OSiH₃ with each etchant"], "structures_ang": {"the separate cluster": ["C -0.397 -0.706 -1.971", "Si 0.187 -0.639 -0.228", "O 1.637 -1.423 -0.179", "O -0.876 -1.294 0.856", "O 0.368 0.902 0.288", "Si 0.000 2.008 1.450", "H -0.552 -1.749 -2.290", "H -1.351 -0.166 -2.078", "H 0.341 -0.245 -2.646", "H 2.095 -1.509 0.671", "H -1.137 -2.221 0.750", "H 0.542 1.575 2.761", "H 0.614 3.298 1.059", "H -1.471 2.168 1.558"], "the reactants' complex": ["C -2.014 0.400 1.906", "Si -0.798 0.438 0.523", "O -1.564 0.610 -0.910", "O 0.284 1.649 0.782", "O 0.043 -1.000 0.469", "Si 0.770 -2.082 1.480", "F -0.040 0.978 -2.922", "O 1.664 2.255 -1.469", "O 0.882 -1.434 -2.354", "H -2.584 1.341 1.956", "H -1.501 0.259 2.871", "H -2.727 -0.430 1.773", "H -1.008 0.766 -1.737", "H 0.860 1.906 0.013", "H 1.460 -3.086 0.639", "H 1.756 -1.397 2.352", "H -0.246 -2.752 2.328", "H 2.510 1.787 -1.523", "H 1.055 1.776 -2.104", "H 0.568 -0.546 -2.662", "H 0.632 -1.436 -1.413"], "saddle 1": ["C 0.983 -1.026 1.162", "Si 0.682 -0.334 -0.538", "O 2.008 -0.100 -1.522", "O -0.631 0.678 -0.798", "O 0.042 -1.681 -1.335", "Si -1.055 -1.957 -2.513", "F 1.444 1.549 0.321", "O -2.210 0.971 1.635", "O 0.191 2.145 2.500", "H 1.928 -0.663 1.590", "H 0.171 -0.727 1.843", "H 1.006 -2.126 1.130", "H 2.501 0.682 -1.228", "H -0.397 1.589 -0.560", "H -2.444 -1.768 -2.020", "H -0.907 -3.363 -2.968", "H -0.851 -1.060 -3.682", "H -1.420 1.413 2.025", "H -1.891 0.719 0.747", "H 0.710 1.948 1.666", "H 0.139 3.111 2.545"], "intermediate 1": ["C -2.139 0.048 0.310", "Si -0.716 -1.021 -0.284", "O -0.311 -2.455 0.517", "O 0.113 -0.601 -1.713", "O 0.524 -0.157 0.658", "Si 1.956 -0.671 1.251", "F -1.840 -1.970 -1.312", "O 0.275 2.556 0.672", "O 0.749 2.069 -2.086", "H -1.887 0.652 1.193", "H -2.441 0.740 -0.496", "H -3.020 -0.569 0.546", "H -0.801 -3.217 0.178", "H 0.543 1.110 -1.995", "H 1.809 -1.440 2.515", "H 2.782 0.530 1.553", "H 2.710 -1.513 0.284", "H 1.049 2.896 1.144", "H 0.349 1.569 0.736", "H 0.622 2.405 -1.174", "H -0.326 -0.961 -2.498"], "saddle 2": ["C 0.665 -1.075 -1.907", "Si -0.471 -1.487 -0.494", "O -1.961 -0.775 -0.460", "O 0.135 -2.115 0.923", "O 0.274 0.462 0.457", "Si 1.774 1.076 0.424", "F -1.035 -2.975 -1.015", "O -0.978 0.596 2.858", "O -1.732 2.034 -0.217", "H 0.489 -1.755 -2.756", "H 1.720 -1.177 -1.607", "H 0.512 -0.042 -2.251", "H -2.000 0.199 -0.370", "H 0.489 -1.427 1.505", "H 1.980 2.054 1.534", "H 2.822 0.024 0.576", "H 2.074 1.803 -0.845", "H -1.776 0.060 2.744", "H -0.524 0.552 1.975", "H -1.580 2.389 -1.106", "H -0.876 1.580 0.034"], "the products' complex": ["C 2.128 2.433 1.693", "Si 1.058 0.984 1.328", "O 1.950 -0.379 1.198", "O 0.097 1.243 0.046", "O -1.216 -0.768 -0.838", "Si -2.711 -1.068 -0.302", "F 0.079 0.765 2.625", "O 0.782 -2.335 -0.207", "O -0.689 -0.434 -3.424", "H 2.805 2.637 0.848", "H 1.518 3.333 1.873", "H 2.741 2.246 2.589", "H 1.574 -1.148 0.682", "H -0.454 0.458 -0.318", "H -3.161 -0.059 0.706", "H -3.725 -1.054 -1.400", "H -2.820 -2.404 0.359", "H -0.017 -1.792 -0.500", "H 1.257 -2.554 -1.022", "H -0.902 -0.549 -2.453", "H -0.293 0.447 -3.485"]}, "run_times": ["search by a learned potential (OrbMol-v2) plus a model of solvation, 2 runs (14 to 21 atoms): 100 to 1,352 s each on 16 vCPUs (AMD EPYC, Intel Xeon).", "convergence of saddles, with the descents to their ends, by B3LYP-D4 in C-PCM water, in PySCF, 2 runs (21 atoms): 279 to 501 s each on 8 vCPUs (AMD EPYC).", "relaxation of the lowest candidates by B3LYP-D4 in C-PCM water, in PySCF, 3 runs (21 atoms): 228 to 529 s each on 8 vCPUs (AMD EPYC).", "vibrations by B3LYP-D4 in C-PCM water, in PySCF, 5 runs (21 atoms): 330 to 476 s each on 16 vCPUs (AMD EPYC, Intel Xeon).", "relaxation of the lowest candidates by B3LYP-D4 in C-PCM water, in PySCF, 5 runs (2 to 14 atoms): 12 to 193 s each on 4 vCPUs (AMD EPYC, Intel Xeon).", "vibrations by B3LYP-D4 in C-PCM water, in PySCF, 5 runs (2 to 14 atoms): 7 to 393 s each on 4 vCPUs (AMD EPYC, Intel Xeon).", "search by a learned potential (OrbMol-v2) plus a model of solvation, 4 runs (2 to 10 atoms): 11 to 398 s each on 4 vCPUs (AMD EPYC).", "def2-TZVPD single points in PySCF, in four functionals in SMD water, and in ωB97M-V also in C-PCM and a vacuum, 10 runs (2 to 21 atoms): 11 to 570 s each on 4 vCPUs (AMD EPYC, Intel Xeon)."]}